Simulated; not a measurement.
{"formula": "ScNiRhGa", "space_group": "F-43m", "property": "Bader charges", "method": {"name": "r²SCAN, with Bader's analysis of the density", "program": "our DFT code", "known_error": "In our tests on over 100 crystals, our DFT code's and VASP's mean charges of an element differed by 0.01 e in the median, and by about 0.3 e at most, in perchlorates, where our DFT code's match a calculation with all the electrons."}, "notes": ["A Bader charge is not an oxidation state: in a salt it's usually smaller, and in an alloy it also counts how the atoms share the space.", "Our own script averages the atoms' charges, and gives any maximum of the density on a bond between two like atoms of a non-metal or metalloid to those atoms.", "Electrons between the atoms, as in an electride, count as an atom's unless the density has a maximum there."], "caution": "The crystal's structure or ground state is in some doubt; see the notes after the results.", "values": {"mean_charges_e": {"Sc": 1.54, "Ni": -0.5, "Rh": -1.17, "Ga": 0.13}, "mean_basin_volumes_Å3": {"Sc": 9.5, "Ni": 14.4, "Rh": 19.4, "Ga": 13.8}}, "structure": {"cell": {"a": 6.114}, "sites": [["Sc", "4a", 0, 0, 0], ["Ni", "4c", 0.25, 0.25, 0.25], ["Rh", "4d", 0.75, 0.75, 0.75], ["Ga", "4b", 0.5, 0.5, 0.5]], "relaxed_in": "r²SCAN", "starting_structure": "a calculated one from the Open Quantum Materials Database"}, "ground_state": {"method": "r²SCAN", "program": "our DFT code", "energy_above_hull_meV_per_atom": 72, "magnetic_order": "ferromagnetic", "kind_of_order_is_decided_in_this_method": false}, "notes_on_the_results": {"notes": ["The remaining notes are on the crystal's structure and ground state.", "The magnetic order is undecided, since the lowest states are too close to rank with confidence. DFT often gives a metal weak moments that the real one lacks, so this one's may not be real."]}, "run_times": {"this_property": ["Our DFT code, r²SCAN single point with Bader charges (4 atoms, 15×15×15 k-mesh, spin-polarised): 54 s on 4 vCPUs (AMD EPYC)."]}}